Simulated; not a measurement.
{"formula": "Rb3Tl2PaS6", "space_group": "C2/m", "property": "band gap", "method": {"name": "HSE06, without phonons or spin–orbit coupling, but for the values that name the coupling", "program": "dft", "known_error": "In our tests HSE06 closed several narrow gaps, of up to 0.3 eV, and an optical one of 0.75 eV. A zero can also be false where the real crystal has a lower symmetry."}, "notes": ["The calculation keeps the crystal's symmetry, so it could miss a gap that needs orbitals or charges to order, or atoms to pair.", "The remaining notes are on the crystal's structure and ground state.", "Few compounds of Pa have been made, so a missing competing phase is likelier than usual."], "structure": {"cell": {"a": 7.225, "b": 12.462, "c": 7.918, "beta": 107.26}, "sites": [["Rb", "2a", 0, 0, 0], ["Rb", "4g", 0, 0.3209, 0], ["Tl", "4h", 0, 0.1645, 0.5], ["Pa", "2d", 0, 0.5, 0.5], ["S", "4i", 0.2663, 0, 0.7059], ["S", "8j", 0.2183, 0.3475, 0.6987]], "relaxed_in": "r²SCAN+rVV10", "starting_structure": "a calculated one from the Alexandria database"}, "values": {"band_gap_eV": 0.0, "band_gap_with_spin_orbit_eV": 0.0}, "ground_state": {"method": "r²SCAN+rVV10", "program": "dft", "energy_above_hull_meV_per_atom": 62, "band_gap_eV": 0.0, "band_gap_with_spin_orbit_eV": 0.0, "magnetic_order": "none"}, "notes_on_the_results": {"notes": ["The valence and conduction bands overlap, by at least 0.14 eV.", "When HSE06 is made self-consistent with spin–orbit coupling, any gap is still under 0.05 eV."]}, "run_times": {"this_property": ["HSE06 single point with band energies (12 atoms, 48 k-points, bands at 13 k-points): 2.8 min on 16 vCPUs (AMD EPYC).", "HSE06 single point (12 atoms, 48 k-points): 1.9 min on 16 vCPUs (Intel Xeon).", "HSE06+SOC single point with band energies (12 atoms, 48 k-points, bands at 3 k-points): 12 min on 32 vCPUs (AMD EPYC).", "Together these used 7.6 vCPU-hours."]}}